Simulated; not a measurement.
{"formula": "Mg7NiSi4O16", "space_group": "P-1", "property": "effective masses", "method": {"name": "r²SCAN+U without spin–orbit coupling or phonons, as the bare bands' conductivity masses, averaged over each edge's carriers at 300 K", "program": "The DFT code and BoltzTraP2 26.3.1"}, "notes": ["A carrier's mass is the harmonic mean over directions.", "The distance to the next band is the least at one k-point, among the states within 0.1 eV of the edge.", "A density-of-states mass is that of one band with both spins which would hold as many carriers.", "The moments are held in their order, which a real crystal may have lost at 300 K. Another order, even of nearly the same energy, can halve or double a heavy mass.", "Values are capped at 50 mₑ. A heavier mass is only rough, and the interpolation's noise can make it far too light.", "These masses can depend strongly on the U, and with the same U two codes differed by a quarter in one of our tests. Real carriers in such a crystal may hop as small polarons, which are left out.", "Coordinates of k are in the reciprocal axes of the conventional cell.", "The remaining notes are on the crystal's structure and ground state.", "In our tests on oxides of divalent Mn or Ni, the gap in r²SCAN with a U was mostly too narrow, by up to 1.8 eV.", "r²SCAN+U can choose the wrong magnetic order, or give one to a crystal that really has none."], "caution": "Some of these results are doubtful; see the notes after them.", "structure": {"cell": {"a": 4.75, "b": 5.962, "c": 10.192, "alpha": 89.88, "beta": 89.9, "gamma": 90.03}, "sites": [["Mg", "1a", 0, 0, 0], ["Mg", "1c", 0, 0.5, 0], ["Mg", "1f", 0.5, 0, 0.5], ["Mg", "2i", 0.0095, 0.7509, 0.7236], ["Mg", "2i", 0.4904, 0.7487, 0.2235], ["Ni", "1h", 0.5, 0.5, 0.5], ["Si", "2i", 0.0746, 0.2513, 0.5936], ["Si", "2i", 0.4256, 0.2497, 0.0937], ["O", "2i", 0.2202, 0.2504, 0.4458], ["O", "2i", 0.2236, 0.0334, 0.6626], ["O", "2i", 0.2236, 0.4686, 0.6634], ["O", "2i", 0.2344, 0.7502, 0.9084], ["O", "2i", 0.266, 0.7512, 0.4073], ["O", "2i", 0.2754, 0.4671, 0.1627], ["O", "2i", 0.2758, 0.0318, 0.1629], ["O", "2i", 0.2784, 0.2502, 0.9464]], "relaxed_in": "r²SCAN+U (U = 2.4 eV on Ni)", "starting_structure": "a guess, made by putting other elements into another crystal's structure, and relaxing or resizing it with learned potentials"}, "values": {"electron_mass_mₑ": 43, "electron_masses_by_direction_mₑ": {"at 7° from the normal to the ac plane": 27, "at 7° from a": 33, "along c": "over 50"}, "electron_density_of_states_mass_mₑ": 12, "effective_density_of_conduction_states_at_300_K_per_cm3": 1e+21, "conduction_bottom_at": "zone-boundary point k = (0.5, 0, 0.5)", "distance_to_the_next_conduction_band_of_its_spin_eV": 0.02, "distance_to_the_conduction_bottom_of_the_other_spin_eV": 0.7, "hole_mass_mₑ": 6.3, "hole_masses_by_direction_mₑ": {"at 4° from [110]": 2.4, "at 19° from [1−10]": 26, "at 8° from c": "over 50"}, "hole_density_of_states_mass_mₑ": 5.5, "effective_density_of_valence_states_at_300_K_per_cm3": 3.2e+20, "valence_top_at": "Γ", "distance_to_the_next_valence_band_of_its_spin_eV": 0.29, "distance_to_the_valence_top_of_the_other_spin_eV": 0.5}, "ground_state": {"method": "r²SCAN+U", "program": "dft", "energy_above_hull_meV_per_atom": 0, "magnetic_order": "ferromagnetic", "kind_of_order_is_decided_in_this_method": false}, "notes_on_the_results": {"notes": ["Electrons, whose edge lies at the zone-boundary point k = (0.5, 0, 0.5): 26.7 mₑ at 7° from the normal to the ac plane, 33.2 at 7° from a and 470 along c, with a harmonic mean of 43.0. Their density-of-states mass, that of one band with both spins which would hold as many carriers as all their valleys do, is 11.8 mₑ. At the edge's own wavevector, the next band of its spin lies 0.21 eV higher. Among the states within 0.1 eV of the edge, that vertical distance falls to about 0.02 eV. The other spin's edge lies about 0.70 eV higher.", "Holes, whose edge lies at Γ: 2.37 mₑ at 4° from [110], 25.8 at 19° from [1−10] and 52 at 8° from c, with a harmonic mean of 6.26. Their density-of-states mass, that of one band with both spins which would hold as many carriers as all their valleys do, is 5.45 mₑ. At the edge's own wavevector, the next band of its spin lies 0.39 eV lower. Among the states within 0.1 eV of the edge, that vertical distance falls to about 0.29 eV. The other spin's edge lies about 0.50 eV lower.", "The remaining notes are on the crystal's structure and ground state.", "The magnetic order is undecided, since the lowest states are too close to rank with confidence.", "The gap depends on the order: in r²SCAN+U and on the same k-points, another state, with opposed spins and no net moment, has a gap that is 0.09 eV wider."], "on_the_method": {"known_error": "We have no test on magnets or on bands as narrow as its electrons' and holes', whose masses depend strongly on the functional and the U, and whose real carriers often hop as small polarons."}}, "run_times": {"this_property": ["r²SCAN+U single point with band energies, 5 runs (28 atoms, 128 k-points, spin-polarised): from 34 s (bands at 95 k-points) to 89 s (bands at 320 k-points) on 16 vCPUs (AMD EPYC), summing to 5.3 min.", "BoltzTraP2, band interpolation and Boltzmann transport (28 atoms, 4 bands, 458 irreducible k-points): 8 s on 4 vCPUs (AMD EPYC).", "Together these used 85 vCPU-minutes."]}}